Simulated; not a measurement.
{"formula": "PbCuCoF6", "space_group": "C2/c", "property": "magnetic ground state among collinear orders", "method": {"name": "r²SCAN+U (U = 2.3 eV on Co)", "program": "dft", "known_error": "On oxides and halides with a U in our tests, it told rightly whether a magnet has a net moment or is an antiferromagnet in 158 of 184, missed measured ordered moments by 0.3 μB on average, and gave an order to 10 of 11 that really have none. Its competing phases and elements may have used any of our builds. Put on one zero, their energies agreed within 0.13 meV per atom in nine of ten, but about one magnetic run in fifty ended in another state."}, "notes": ["The moments are spins alone, and a site's is that within a sphere whose radius is about 0.4 of its atom's shortest bond.", "A label such as F2 counts that element's sites, in the structure's order.", "The values with spin–orbit coupling rest on a further run, with no atom moved and the spins started along c. All the others leave it out."], "caution": "Some of these results are doubtful; see the notes after them.", "structure": {"cell": {"a": 5.53, "b": 9.036, "c": 10.478, "beta": 92.05}, "sites": [["Pb", "4a", 0, 0, 0], ["Cu", "4e", 0, 0.3265, 0.25], ["Co", "4e", 0, 0.6652, 0.25], ["F", "8f", 0.1386, 0.4863, 0.351], ["F", "8f", 0.1669, 0.1909, 0.8661], ["F", "8f", 0.1777, 0.1781, 0.3473]], "relaxed_in": "r²SCAN+U (U = 2.3 eV on Co)", "starting_structure": "a calculated one from the Alexandria database"}, "values": {"magnetic_order": "antiferromagnetic", "kind_of_order_is_decided_in_this_method": true, "net_moment_μB_per_formula_unit": 0.0, "site_moments_μB": {"Cu": [0.77, -0.77], "Co": [2.62, -2.62], "F2": [0.03, -0.03], "F3": [0.07, -0.07]}, "with_spin_orbit": {"sizes_of_spin_moments_μB": {"Cu": 0.77, "Co": 2.62}}, "without_it_on_the_same_k_points": {"sizes_of_spin_moments_μB": {"Cu": 0.77, "Co": 2.62}}, "list_of_orders": [{"order": "the ground state's order (spins opposed in all of the Co–Cu pairs at 3.05 Å, none at 3.13 Å and none at 5.25 Å)", "energy_meV_per_magnetic_atom": -1.4}, {"order": "spins opposed in all of the Co–Cu pairs at 3.05 Å, none at 3.13 Å and half at 5.25 Å", "energy_meV_per_magnetic_atom": -1.3}, {"order": "spins opposed in all of the Co–Cu pairs at 3.05 Å, none at 3.13 Å and all at 5.25 Å", "energy_meV_per_magnetic_atom": -1.3}, {"order": "spins opposed in all of the Co–Cu pairs at 3.05 Å, half at 3.13 Å and all at 5.25 Å", "energy_meV_per_magnetic_atom": -0.7}, {"order": "parallel spins", "energy_meV_per_magnetic_atom": 0}, {"order": "Co opposed to Cu (spins opposed in all of the Co–Cu pairs at 3.05 Å, all at 3.13 Å and all at 5.25 Å)", "energy_meV_per_magnetic_atom": 0.4}]}, "ground_state": {"method": "r²SCAN+U", "program": "dft", "energy_above_hull_meV_per_atom": 38}, "notes_on_the_results": {"notes": ["By their coarse meshes of k-points, the list's energies can be several meV off.", "The crystal's relaxation began in space group P-31c with 18 atoms in the primitive cell, and didn't keep that symmetry.", "Spins are opposed in all of the Co–Cu pairs at 3.06 Å and in none at 3.13 Å. The spins form (010) layers 1.5 to 3.1 Å apart, two up and two down.", "This is the lowest state found from 21 collinear starts. The list's distances and energies, per Cu or Co atom, are from rougher runs with fewer k-points, on the structure relaxed from parallel spins. With the two compared states relaxed and with the full k-points, this state lies 1.6 meV per Cu or Co atom below parallel spins. The list leaves out further states, from −0.5 up.", "The electrons with a U may settle in several states, and this is the lowest that a search found in this cell.", "The crystal has moments on Cu, which has no U, and in our tests on such compounds the gap in r²SCAN+U was typically a third of HSE06's."]}}